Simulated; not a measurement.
{"formula": "C7H7NO3", "space_group": "P-1", "property": "band gap", "method": {"name": "HSE06, without phonons or spin–orbit coupling, but for the values that name the coupling", "program": "dft", "known_error": ""}, "notes": ["HSE06's band edges were sought on its k-mesh, at points where the ground state's bands lie at or near their edges, and where its own levels pointed to a narrower gap. So a place that symmetry doesn't fix is usually taken from those bands, and is only rough.", "Coordinates of k are in the reciprocal axes of the conventional cell."], "values": {"band_gap_eV": 3.42, "gap_type": "indirect", "valence_top_at": "near k = (−0.29, 0.01, 0.42)", "conduction_bottom_at": "zone-boundary point k = (0.5, 0, 0)", "least_direct_gap_eV": 3.46, "least_direct_gap_at": "zone-boundary point k = (0.5, 0, 0.5)", "band_gap_with_spin_orbit_eV": 3.42}, "structure": {"cell": {"a": 5.519, "b": 7.731, "c": 8.357, "alpha": 73.56, "beta": 82.41, "gamma": 89.11}, "sites": [["C", "2i", 0.0059, 0.2063, 0.2441], ["C", "2i", 0.0521, 0.5026, 0.7662], ["C", "2i", 0.0936, 0.3514, 0.2924], ["C", "2i", 0.1009, 0.0241, 0.2761], ["C", "2i", 0.1925, 0.7309, 0.8448], ["C", "2i", 0.3386, 0.8169, 0.9312], ["C", "2i", 0.4107, 0.8319, 0.3873], ["H", "2i", 0.043, 0.3662, 0.7574], ["H", "2i", 0.2457, 0.3506, 0.3612], ["H", "2i", 0.2873, 0.7281, 0.4738], ["H", "2i", 0.2968, 0.9581, 0.9233], ["H", "2i", 0.3454, 0.4694, 0.909], ["H", "2i", 0.4572, 0.7999, 0.2682], ["H", "2i", 0.4259, 0.1522, 0.5585], ["O", "2i", 0.0169, 0.9021, 0.2332], ["O", "2i", 0.2961, 0.0052, 0.3592], ["O", "2i", 0.5, 0.7394, 0.0119], ["N", "2i", 0.222, 0.5544, 0.8471]], "relaxed_in": "r²SCAN+rVV10", "starting_structure": "a measured one from the Crystallography Open Database"}, "ground_state": {"method": "r²SCAN+rVV10", "program": "dft", "energy_above_hull_meV_per_atom": 243, "band_gap_eV": 2.71, "magnetic_order": "none"}, "notes_on_the_results": {"notes": ["Spin–orbit coupling doesn't change the gap in r²SCAN on this structure, and so is taken not to change HSE06's.", "The remaining notes are on the crystal's structure and ground state.", "Its volume ends 5% smaller than in the measured structure from which it began. The calculation leaves out thermal and zero-point expansion."]}, "run_times": {"this_property": ["HSE06 single point with band energies (36 atoms, 36 k-points, bands at 7 k-points): 51 s on 16 vCPUs (Intel Xeon).", "r²SCAN single point, 2 runs (36 atoms): 7 s (36 k-points) and 21 s (120 k-points) on 16 vCPUs (Intel Xeon).", "r²SCAN single point with band energies, 2 runs (36 atoms, 36 k-points): 14 s (bands at 44 k-points) and 29 s (bands at 140 k-points) on 16 vCPUs (Intel Xeon).", "r²SCAN+SOC single point with band energies (36 atoms, 36 k-points, with a search for the band edges over many further k-points): 24 s on 16 vCPUs (Intel Xeon).", "Together these used 39 vCPU-minutes.", "Of these, the runs added for a study of the band edges with spin–orbit coupling (methods run: r²SCAN, r²SCAN+SOC) used 25 vCPU-minutes.", "A calculation may also rest on runs that weren't added for it."]}}